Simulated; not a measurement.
{"formula": "K2ZnSi", "space_group": "Cmcm", "property": "relaxed structure and formation energy", "method": {"name": "r²SCAN", "program": "dft", "known_error": "On alloys and other crystals with few anions or none in our tests, it missed measured formation enthalpies by 0.05 eV per atom and volumes by 1.5% on average. Its competing phases and elements may have used any of our builds. Put on one zero, their energies agreed within 0.13 meV per atom in nine of ten, but about one magnetic run in fifty ended in another state."}, "notes": ["A learned potential took the relaxation's first steps, and DFT finished it. No distortion of lower symmetry was looked for, except any that an order of spins or orbitals brings, so the crystal may be unstable against one.", "The hull is built from a list of measured and predicted phases of these elements, in the same method. Most of those were relaxed by a learned potential and then loosely by DFT, which in a few left the potential's cell as it was.", "The formation energy is relative to bcc K, hcp Zn and diamond Si."], "caution": "Some of these results are doubtful; see the notes after them.", "structure": {"cell": {"a": 10.407, "b": 7.749, "c": 6.054}, "sites": [["K", "8g", 0.168, 0.3564, 0.25], ["Zn", "4a", 0, 0, 0], ["Si", "4c", 0, 0.7679, 0.25]], "relaxed_in": "r²SCAN", "before_relaxation": {"source": "a calculated one from the Alexandria database", "space_group": "Cmcm", "cell": {"a": 10.461, "b": 7.802, "c": 6.12}, "sites": [["K", "8g", 0.1697, 0.357, 0.25], ["Zn", "4a", 0, 0, 0], ["Si", "4c", 0, 0.7656, 0.25]]}}, "values": {"formation_energy_eV_per_atom": -0.099, "energy_above_hull_meV_per_atom": 0, "cohesive_energy_eV_per_atom": 2.06, "band_gap_eV": 0.54, "gap_is_direct": false, "least_direct_gap_eV": 0.79, "density_g_per_cm3": 2.34, "volume_Å3_per_atom": 30.51, "magnetic_order": "none", "dimensions_of_bonding": 3, "is_polar": false, "nearest_neighbours_Å": {"Zn–Si": 2.35, "K–K": 3.5}, "neighbours": {"K": "7 K at 3.50 to 4.23 Å, 4 Si (1 at 3.52, 2 at 3.63 and 1 at 3.64 Å) and 4 Zn (2 at 3.60 and 2 at 3.93 Å)", "Zn": "2 Si at 2.35 Å (180° apart), 2 Zn at 3.03 Å and 8 K (4 at 3.60 and 4 at 3.93 Å)", "Si": "2 Zn at 2.35 Å (80° apart) and 8 K (2 at 3.52, 4 at 3.63 and 2 at 3.64 Å)"}, "lowest_mixture_of_other_formulas": [{"formula": "KSi", "space_group": "P-43n", "share_of_atoms": 0.5, "formation_energy_eV_per_atom": -0.142, "structure_is_from": "the Materials Project"}, {"formula": "KZn13", "space_group": "Fm-3c", "share_of_atoms": 0.269, "formation_energy_eV_per_atom": -0.105, "structure_is_from": "the Materials Project"}, {"formula": "K", "share_of_atoms": 0.231}], "energy_above_that_mixture_meV_per_atom": 0}, "notes_on_the_results": {"notes": ["With a gap as narrow as this crystal's, r²SCAN can put the wrong valley lowest, as it does in Ge.", "Learned potentials relaxed some other structures of this formula and put them higher, and DFT didn't calculate them. The nearest is in space group P-3m1, and is estimated to lie about 140 meV per atom higher.", "The relaxed crystal is itself among the listed phases, one from Alexandria.", "No moments survive from a start with parallel spins.", "The band gap is indirect, from the zone-boundary point k = (1, 0, 0) to a point near k = (0, 0.06, 0). The least direct gap lies at Γ. Here k is in the reciprocal axes of the conventional cell.", "At its size, the gap in r²SCAN is typically 20 to 40% too narrow, by our tests, and can be under half the real one."]}, "run_times": {"relaxation_and_ground_state": ["The learned potential PET-MAD, first guess at the structure, which DFT may not use (8 atoms): 9 s on 4 vCPUs (Intel Xeon).", "r²SCAN single point, 3 runs (8 atoms): from 10 s (192 k-points) to 20 s (36 k-points, spin-polarised) on 4 vCPUs (Intel Xeon), summing to 47 s.", "r²SCAN relaxation (8 atoms, 105 k-points, 4 steps): 14 s on 4 vCPUs (Intel Xeon).", "r²SCAN single point with band energies (8 atoms, 105 k-points, bands at 115 k-points): 7 s on 16 vCPUs (Intel Xeon).", "r²SCAN single point with band energies (8 atoms, 105 k-points, bands at 8 k-points): 15 s on 4 vCPUs (Intel Xeon).", "Together these used 7.5 vCPU-minutes."]}}